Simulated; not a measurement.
{"material": "Pd₅In₃ on BP(001)", "family": "metallic compounds on III–V and II–VI semiconductors", "design": {"semiconductor": "BP", "face": "(001)", "contact": "Pd5In3"}, "name": "Pd₅In₃ on BP(001)", "semiconductor": "BP", "semiconductor_face": "(001)", "contact": "Pd5In3", "contact_structure": "relaxed from COD 1539292", "contact_space_group": "Pbam", "spin": "none, so any magnetic order is left out", "terminating_element": null, "segregated_element": null, "method": "Periodic cells of alternating semiconductor and contact, each with two interfaces and its own orientation of the contact, which takes the strain. The learned potential PET-MAD chose each cell's endings and arrangement. Our DFT code then relaxed all but the semiconductor's middle in r²SCAN (PAW, 480 eV). A barrier joins r²SCAN's Fermi level to the bulk's HSE06 band edges through the electrostatic potential in that middle, with spin–orbit coupling in the valence edge. It and the interface energy are means of the cell's two interfaces. The interface energy is against the bulk semiconductor and the strained contact, whose strain energy is the learned potential's, at the chemical potentials given, which are in the middle of any range that is left free, and against the pure element for any added atoms. That with no reservoir has each cell at the potentials that favour it least, of those that the two crystals allow. A relaxation has settled once its forces are under 0.12 eV/Å and the next step promises under 0.03 eV, or once they are under 0.35 eV/Å and two steps have gained under 0.03 eV.", "check_against_measurements": {"summary": "This method failed its comparison with measurements on such contacts. Against 47 published barriers of cleanly laid contacts on III–V crystals, nearly all pure metals and two on an antimony-covered face, it was 0.30 eV off (root mean square), and 0.19 eV too low on average. The difference between two contacts on one crystal was 0.22 eV off, which is worse than the 0.17 eV of predicting none, though the difference between two semiconductors under one metal did beat that. These compounds, the ordered alloys and interface energies are unchecked. So these values are this method's, and aren't known to be a real contact's.", "properties": {}}, "notes": ["with one cell, the barrier is that of the arrangement found, and another search could give a different one", "every interface is clean and at 0 K; the search lets the outer 3 to 4 Å of each crystal mix, which for a reactive metal can take up most or all of the contact, as that may be only 11 Å thick", "the search is short and can miss the lowest arrangement, and the barriers have no image lowering or band bending", "the k-mesh is shifted to leave out the zone's centre, so states at a band's very edge aren't sampled; a negative barrier means that the Fermi level lies in the band, and its size is rough", "VASP supplied the band edges' small steps from the k-mesh to the true extrema, and the spin–orbit shift"], "caution": "Some of these results are doubtful; see the notes after them.", "electron_barrier_eV": 1.4, "hole_barrier_eV": 0.55, "hse06_band_gap_eV": 1.95, "interface_energy_J_per_m2": 1.07, "interface_energy_with_no_reservoir_J_per_m2": 1.52, "values_are": "means over the cells", "cells_without_a_result": 0, "barrier_standard_error_eV": 0.14, "barrier_standard_error_is": "from the 0.14 eV by which such a contact's cells usually scatter", "chemical_potentials_against_the_elements_eV": {"B": -0.48, "P": -0.48, "Pd": -0.47, "In": -0.78}, "cells": [{"contact_face": "(010)", "contact_strains_percent": [4.4, -4.5], "area_angstrom2": 71.9, "formula": "B63In32P70Pd52", "electron_barrier_eV": 1.4, "hole_barrier_eV": 0.55, "interface_energy_J_per_m2": 1.07, "k_mesh": [4, 4, 1], "largest_force_eV_per_angstrom": 0.053, "relaxation_settled": true, "thickest_mixed_layer_angstrom": 0.0, "contact_atoms": 84, "contact_atoms_over_3.6_angstrom_from_the_semiconductors": 67, "structure_from_the_learned_potential": {"lattice_angstrom": [[3.205, 6.409, 0.0], [-9.614, 3.205, 0.0], [3.714, -3.444, 42.595]], "species": ["Pd", "Pd", "In", "Pd", "In", "In", "In", "Pd", "Pd", "In", "In", "Pd", "Pd", "Pd", "P", "P", "P", "P", "P", "P", "P", "B", "B", "B", "B", "B", "B", "B", "P", "P", "P", "P", "P", "P", "P", "B", "B", "B", "B", "B", "B", "B", "P", "P", "P", "P", "P", "P", "P", "B", "B", "B", "B", "B", "B", "B", "P", "P", "P", "P", "P", "P", "P", "B", "B", "B", "B", "B", "B", "B", "P", "P", "P", "P", "P", "P", "P", "B", "B", "B", "B", "B", "B", "B", "P", "P", "P", "P", "P", "P", "P", "B", "B", "B", "B", "B", "B", "B", "P", "P", "P", "P", "P", "P", "P", "B", "B", "B", "B", "B", "B", "B", "P", "P", "P", "P", "P", "P", "P", "B", "B", "B", "B", "B", "B", "B", "P", "P", "P", "P", "P", "P", "P", "B", "B", "B", "B", "B", "B", "B", "P", "P", "P", "P", "P", "P", "P", "Pd", "Pd", "In", "In", "Pd", "Pd", "Pd", "In", "In", "In", "Pd", "Pd", "Pd", "Pd", "Pd", "Pd", "In", "In", "In", "Pd", "Pd", "Pd", "In", "In", "In", "Pd", "Pd", "Pd", "Pd", "Pd", "Pd", "In", "In", "In", "Pd", "Pd", "Pd", "Pd", "Pd", "Pd", "In", "In", "In", "Pd", "Pd", "Pd", "Pd", "Pd", "Pd", "In", "In", "In", "Pd", "Pd", "Pd", "In", "In", "In", "Pd", "Pd", "Pd", "Pd", "Pd", "Pd", "In", "In", "In", "Pd", "Pd", "Pd"], "cartesian_positions_angstrom": [[0.812, 2.646, -14.332], [-4.418, 6.873, -14.222], [-3.85, 4.22, -14.168], [-3.282, 1.554, -14.155], [-8.117, 3.242, -14.041], [0.292, 5.302, -13.901], [-6.825, 6.845, -12.833], [-2.086, 5.856, -12.702], [2.312, 6.389, -12.55], [-1.32, 2.665, -12.56], [-5.312, 2.066, -12.431], [-4.891, 5.076, -11.851], [-4.732, 8.11, -11.769], [-8.233, 4.893, -11.735], [1.663, 5.89, -10.298], [-1.625, 5.908, -10.3], [-4.835, 3.373, -10.253], [-1.598, 3.646, -10.149], [1.608, 3.489, -10.134], [-8.011, 3.25, -10.136], [-4.806, 6.508, -10.121], [0.018, 6.284, -9.203], [-3.227, 3.252, -9.123], [-3.171, 6.356, -9.082], [-6.424, 9.537, -9.072], [-6.392, 3.243, -9.068], [-0.006, 3.274, -9.04], [-6.412, 6.462, -9.004], [-3.189, 1.564, -8.084], [-0.037, 1.595, -8.003], [-3.158, 8.006, -7.975], [-6.422, 4.825, -7.92], [-3.236, 4.802, -7.9], [0.009, 4.821, -7.877], [-6.382, 8.019, -7.856], [-1.622, 1.595, -6.856], [-4.768, 1.592, -6.853], [-8.041, 4.807, -6.824], [-4.761, 8.006, -6.79], [-1.614, 4.814, -6.782], [-4.823, 4.814, -6.775], [1.61, 4.818, -6.757], [-1.612, 3.192, -5.684], [-1.598, 6.42, -5.672], [-8.022, 6.402, -5.664], [1.602, 6.428, -5.665], [-4.798, 3.19, -5.682], [-4.798, 6.412, -5.652], [-8.0, 3.208, -5.674], [0.006, 0.005, -4.537], [-0.01, 3.198, -4.535], [-6.401, 3.203, -4.538], [-6.412, 6.408, -4.53], [0.001, 6.415, -4.531], [-3.204, 3.201, -4.537], [-3.197, 6.415, -4.527], [0.0, 1.602, -3.399], [0.0, 4.807, -3.399], [-6.409, 4.807, -3.399], [-6.409, 8.012, -3.399], [-3.205, 1.602, -3.399], [-3.205, 4.807, -3.399], [-3.205, 8.012, -3.399], [-4.807, 8.012, -2.266], [-8.012, 4.807, -2.266], [-4.807, 1.602, -2.266], [-4.807, 4.807, -2.266], [1.602, 4.807, -2.266], [-1.602, 1.602, -2.266], [-1.602, 4.807, -2.266], [-8.012, 3.205, -1.133], [-8.012, 6.409, -1.133], [-4.807, 3.205, -1.133], [-4.807, 6.409, -1.133], [1.602, 6.409, -1.133], [-1.602, 3.205, -1.133], [-1.602, 6.409, -1.133], [-3.205, 6.409, 0.0], [-6.409, 3.205, 0.0], [0.0, 6.409, 0.0], [-3.205, 3.205, 0.0], [-6.409, 6.409, 0.0], [-9.614, 3.205, 0.0], [0.0, 3.205, 0.0], [-3.205, 8.012, 1.133], [-6.409, 4.807, 1.133], [-3.205, 1.602, 1.133], [-3.205, 4.807, 1.133], [-6.409, 8.012, 1.133], [0.0, 1.602, 1.133], [0.0, 4.807, 1.133], [-1.602, 4.807, 2.266], [-4.807, 1.602, 2.266], [1.602, 4.807, 2.266], [-1.602, 1.602, 2.266], [-4.807, 4.807, 2.266], [-4.807, 8.012, 2.266], [-8.012, 4.807, 2.266], [-1.602, 6.409, 3.399], [-4.807, 3.205, 3.399], [1.602, 6.409, 3.399], [-1.602, 3.205, 3.399], [-4.807, 6.409, 3.399], [-8.012, 3.205, 3.399], [1.602, 3.205, 3.399], [0.004, 3.21, 4.53], [-0.007, 6.422, 4.538], [-6.414, 6.404, 4.53], [-9.614, 3.205, 4.522], [-3.212, 3.209, 4.539], [-3.198, 6.404, 4.54], [-6.402, 3.192, 4.538], [-0.012, 4.816, 5.664], [-3.214, 1.616, 5.686], [-6.405, 8.013, 5.654], [-0.006, 1.6, 5.654], [-3.206, 4.806, 5.685], [-3.198, 7.997, 5.685], [-6.4, 4.796, 5.665], [1.601, 4.85, 6.768], [-8.012, 4.763, 6.769], [-1.6, 1.646, 6.8], [-4.811, 7.969, 6.8], [-1.604, 4.783, 6.824], [-4.808, 4.829, 6.825], [-1.604, 8.011, 6.85], [1.6, 3.204, 7.798], [1.601, 6.49, 7.926], [-8.012, 3.123, 7.93], [-1.602, 6.357, 7.962], [-4.811, 3.254, 7.964], [-4.807, 6.414, 8.022], [-1.607, 3.199, 8.024], [-6.524, 6.412, 9.014], [0.109, 3.202, 9.017], [-0.002, -0.0, 9.067], [0.017, 6.431, 9.077], [-6.43, 3.184, 9.086], [-3.166, 6.372, 9.169], [-3.248, 3.238, 9.173], [0.399, 4.805, 10.122], [-6.815, 4.811, 10.127], [-6.876, 8.004, 10.125], [0.462, 1.608, 10.13], [-2.774, 8.0, 10.228], [-3.636, 1.605, 10.228], [-3.212, 4.805, 10.405], [-1.098, 5.067, 11.851], [-5.333, 4.56, 11.869], [-5.533, 7.235, 12.249], [-0.857, 2.39, 12.27], [-2.96, 7.843, 12.533], [-3.414, 1.71, 12.528], [-7.97, 6.35, 13.194], [1.082, 5.866, 13.394], [-7.452, 3.669, 13.428], [-3.199, 4.787, 13.464], [-0.772, 3.998, 14.583], [-6.156, 8.3, 14.608], [-5.019, 2.971, 14.602], [-0.205, 1.295, 14.646], [-5.597, 5.599, 14.648], [-1.352, 6.63, 14.627], [-8.009, 6.379, 15.864], [-3.726, 7.441, 15.641], [-2.659, 2.094, 15.627], [1.118, 5.821, 16.19], [-7.435, 3.61, 16.223], [-3.158, 4.705, 16.209], [-0.189, 0.897, 17.4], [-5.524, 5.161, 17.381], [-1.254, 6.24, 17.363], [-0.731, 3.555, 17.376], [-6.03, 7.833, 17.387], [-4.967, 2.49, 17.366], [-7.886, 5.605, 18.604], [-3.614, 6.678, 18.558], [-2.56, 1.344, 18.564], [1.241, 5.022, 18.958], [-7.295, 2.876, 18.968], [-3.035, 3.954, 18.972], [-1.173, 5.786, 20.105], [-0.108, 0.441, 20.108], [-5.449, 4.717, 20.119], [-0.636, 3.115, 20.195], [-5.987, 7.384, 20.202], [-4.918, 2.042, 20.172], [-7.831, 5.55, 21.359], [-3.566, 6.613, 21.323], [-2.497, 1.277, 21.314], [1.194, 5.079, 21.721], [-7.372, 2.931, 21.718], [-3.068, 4.014, 21.728], [-0.182, 0.882, 22.93], [-5.51, 5.15, 22.974], [-1.241, 6.219, 22.962], [-0.697, 3.558, 22.918], [-6.057, 7.822, 22.925], [-4.99, 2.486, 22.865], [-7.951, 6.329, 24.156], [-3.675, 7.384, 24.101], [-2.62, 2.046, 24.068], [1.07, 5.853, 24.538], [-7.487, 3.704, 24.514], [-3.198, 4.776, 24.545], [-0.778, 4.029, 25.621], [-6.131, 8.286, 25.631], [-5.057, 2.951, 25.548], [-0.253, 1.358, 25.746], [-5.606, 5.599, 25.835], [-1.318, 6.69, 25.822], [-7.99, 6.32, 26.933], [-3.762, 7.363, 26.854], [-2.664, 2.075, 26.814], [1.114, 5.721, 27.308], [-7.411, 3.614, 27.264], [-3.186, 4.711, 27.325]]}, "structure_relaxed_in_r2scan": {"lattice_angstrom": [[3.205, 6.409, 0.0], [-9.614, 3.205, 0.0], [3.703, -3.398, 42.626]], "species": ["Pd", "Pd", "In", "Pd", "In", "In", "In", "Pd", "Pd", "In", "In", "Pd", "Pd", "Pd", "P", "P", "P", "P", "P", "P", "P", "B", "B", "B", "B", "B", "B", "B", "P", "P", "P", "P", "P", "P", "P", "B", "B", "B", "B", "B", "B", "B", "P", "P", "P", "P", "P", "P", "P", "B", "B", "B", "B", "B", "B", "B", "P", "P", "P", "P", "P", "P", "P", "B", "B", "B", "B", "B", "B", "B", "P", "P", "P", "P", "P", "P", "P", "B", "B", "B", "B", "B", "B", "B", "P", "P", "P", "P", "P", "P", "P", "B", "B", "B", "B", "B", "B", "B", "P", "P", "P", "P", "P", "P", "P", "B", "B", "B", "B", "B", "B", "B", "P", "P", "P", "P", "P", "P", "P", "B", "B", "B", "B", "B", "B", "B", "P", "P", "P", "P", "P", "P", "P", "B", "B", "B", "B", "B", "B", "B", "P", "P", "P", "P", "P", "P", "P", "Pd", "Pd", "In", "In", "Pd", "Pd", "Pd", "In", "In", "In", "Pd", "Pd", "Pd", "Pd", "Pd", "Pd", "In", "In", "In", "Pd", "Pd", "Pd", "In", "In", "In", "Pd", "Pd", "Pd", "Pd", "Pd", "Pd", "In", "In", "In", "Pd", "Pd", "Pd", "Pd", "Pd", "Pd", "In", "In", "In", "Pd", "Pd", "Pd", "Pd", "Pd", "Pd", "In", "In", "In", "Pd", "Pd", "Pd", "In", "In", "In", "Pd", "Pd", "Pd", "Pd", "Pd", "Pd", "In", "In", "In", "Pd", "Pd", "Pd"], "cartesian_positions_angstrom": [[0.841, 2.637, -14.352], [-4.405, 6.881, -14.21], [-3.839, 4.218, -14.174], [-3.268, 1.559, -14.2], [-8.114, 3.237, -14.036], [0.323, 5.302, -13.931], [-6.806, 6.836, -12.853], [-2.04, 5.839, -12.725], [2.304, 6.391, -12.537], [-1.307, 2.69, -12.59], [-5.302, 2.061, -12.452], [-4.825, 5.096, -11.846], [-4.744, 8.138, -11.741], [-8.248, 4.906, -11.729], [1.667, 5.893, -10.283], [-1.636, 5.904, -10.293], [-4.853, 3.356, -10.242], [-1.599, 3.622, -10.149], [1.607, 3.467, -10.093], [-8.02, 3.272, -10.101], [-4.815, 6.506, -10.098], [0.014, 6.281, -9.207], [-3.236, 3.246, -9.126], [-3.182, 6.362, -9.08], [-6.43, 9.546, -9.055], [-6.399, 3.252, -9.055], [-0.017, 3.259, -9.028], [-6.409, 6.457, -8.99], [-3.194, 1.562, -8.077], [-0.044, 1.594, -7.978], [-3.162, 8.009, -7.966], [-6.422, 4.829, -7.905], [-3.239, 4.802, -7.9], [0.001, 4.816, -7.879], [-6.386, 8.02, -7.849], [-1.631, 1.595, -6.848], [-4.772, 1.59, -6.852], [-8.041, 4.808, -6.813], [-4.766, 8.007, -6.786], [-1.618, 4.812, -6.781], [-4.822, 4.815, -6.772], [1.602, 4.813, -6.757], [-1.618, 3.193, -5.681], [-1.6, 6.419, -5.672], [-8.027, 6.402, -5.658], [1.599, 6.423, -5.664], [-4.799, 3.192, -5.681], [-4.799, 6.412, -5.649], [-8.003, 3.208, -5.668], [0.003, 0.004, -4.535], [-0.013, 3.198, -4.534], [-6.403, 3.202, -4.537], [-6.413, 6.408, -4.53], [-0.001, 6.413, -4.532], [-3.207, 3.201, -4.535], [-3.198, 6.414, -4.527], [0.0, 1.602, -3.399], [0.0, 4.807, -3.399], [-6.409, 4.807, -3.399], [-6.409, 8.012, -3.399], [-3.205, 1.602, -3.399], [-3.205, 4.807, -3.399], [-3.205, 8.012, -3.399], [-4.807, 8.012, -2.266], [-8.012, 4.807, -2.266], [-4.807, 1.602, -2.266], [-4.807, 4.807, -2.266], [1.602, 4.807, -2.266], [-1.602, 1.602, -2.266], [-1.602, 4.807, -2.266], [-8.012, 3.205, -1.133], [-8.012, 6.409, -1.133], [-4.807, 3.205, -1.133], [-4.807, 6.409, -1.133], [1.602, 6.409, -1.133], [-1.602, 3.205, -1.133], [-1.602, 6.409, -1.133], [-3.205, 6.409, 0.0], [-6.409, 3.205, 0.0], [0.0, 6.409, 0.0], [-3.205, 3.205, 0.0], [-6.409, 6.409, 0.0], [-9.614, 3.205, 0.0], [0.0, 3.205, 0.0], [-3.205, 8.012, 1.133], [-6.409, 4.807, 1.133], [-3.205, 1.602, 1.133], [-3.205, 4.807, 1.133], [-6.409, 8.012, 1.133], [0.0, 1.602, 1.133], [0.0, 4.807, 1.133], [-1.602, 4.807, 2.266], [-4.807, 1.602, 2.266], [1.602, 4.807, 2.266], [-1.602, 1.602, 2.266], [-4.807, 4.807, 2.266], [-4.807, 8.012, 2.266], [-8.012, 4.807, 2.266], [-1.602, 6.409, 3.399], [-4.807, 3.205, 3.399], [1.602, 6.409, 3.399], [-1.602, 3.205, 3.399], [-4.807, 6.409, 3.399], [-8.012, 3.205, 3.399], [1.602, 3.205, 3.399], [0.005, 3.208, 4.528], [-0.007, 6.419, 4.537], [-6.414, 6.404, 4.528], [-9.614, 3.203, 4.522], [-3.212, 3.208, 4.539], [-3.198, 6.405, 4.54], [-6.402, 3.194, 4.537], [-0.01, 4.814, 5.66], [-3.214, 1.615, 5.684], [-6.406, 8.011, 5.651], [-0.003, 1.6, 5.649], [-3.205, 4.805, 5.682], [-3.195, 7.998, 5.685], [-6.399, 4.797, 5.662], [1.601, 4.847, 6.762], [-8.012, 4.764, 6.763], [-1.596, 1.644, 6.794], [-4.813, 7.966, 6.795], [-1.602, 4.783, 6.819], [-4.807, 4.825, 6.82], [-1.603, 8.01, 6.851], [1.602, 3.202, 7.794], [1.607, 6.486, 7.911], [-8.014, 3.125, 7.914], [-1.6, 6.354, 7.958], [-4.81, 3.253, 7.963], [-4.812, 6.407, 8.008], [-1.6, 3.202, 8.01], [-6.519, 6.404, 9.007], [0.108, 3.205, 9.008], [-0.0, -0.0, 9.05], [0.024, 6.427, 9.065], [-6.432, 3.179, 9.075], [-3.172, 6.363, 9.164], [-3.238, 3.241, 9.172], [0.403, 4.809, 10.107], [-6.815, 4.803, 10.114], [-6.844, 8.001, 10.101], [0.436, 1.611, 10.108], [-2.78, 7.994, 10.206], [-3.624, 1.6, 10.207], [-3.207, 4.806, 10.392], [-1.107, 5.041, 11.839], [-5.32, 4.563, 11.856], [-5.533, 7.217, 12.251], [-0.859, 2.382, 12.277], [-2.955, 7.869, 12.512], [-3.431, 1.671, 12.514], [-7.975, 6.36, 13.244], [1.066, 5.853, 13.396], [-7.447, 3.684, 13.426], [-3.201, 4.772, 13.454], [-0.779, 3.996, 14.588], [-6.155, 8.299, 14.598], [-5.029, 2.962, 14.59], [-0.215, 1.293, 14.656], [-5.597, 5.592, 14.672], [-1.358, 6.621, 14.644], [-8.008, 6.392, 15.884], [-3.728, 7.459, 15.632], [-2.668, 2.109, 15.612], [1.119, 5.835, 16.209], [-7.426, 3.63, 16.24], [-3.158, 4.717, 16.228], [-0.188, 0.912, 17.402], [-5.518, 5.174, 17.397], [-1.257, 6.253, 17.377], [-0.721, 3.575, 17.374], [-6.009, 7.853, 17.378], [-4.947, 2.507, 17.364], [-7.883, 5.598, 18.619], [-3.608, 6.676, 18.582], [-2.551, 1.334, 18.575], [1.243, 5.012, 18.975], [-7.286, 2.872, 18.973], [-3.026, 3.942, 18.98], [-1.172, 5.783, 20.114], [-0.108, 0.436, 20.098], [-5.442, 4.718, 20.129], [-0.635, 3.117, 20.218], [-5.989, 7.386, 20.207], [-4.919, 2.044, 20.179], [-7.832, 5.549, 21.368], [-3.57, 6.61, 21.337], [-2.501, 1.273, 21.314], [1.189, 5.08, 21.75], [-7.376, 2.931, 21.733], [-3.069, 4.014, 21.748], [-0.193, 0.872, 22.917], [-5.524, 5.138, 23.001], [-1.252, 6.205, 22.983], [-0.696, 3.547, 22.934], [-6.063, 7.815, 22.925], [-4.996, 2.478, 22.865], [-7.953, 6.324, 24.173], [-3.682, 7.381, 24.107], [-2.631, 2.038, 24.065], [1.067, 5.857, 24.559], [-7.497, 3.707, 24.522], [-3.195, 4.783, 24.555], [-0.78, 4.023, 25.631], [-6.131, 8.286, 25.627], [-5.06, 2.956, 25.538], [-0.26, 1.346, 25.761], [-5.605, 5.602, 25.875], [-1.31, 6.69, 25.848], [-8.002, 6.346, 26.952], [-3.752, 7.4, 26.869], [-2.662, 2.106, 26.821], [1.117, 5.746, 27.334], [-7.411, 3.647, 27.275], [-3.18, 4.749, 27.328]]}}], "notes_on_the_results": {"notes": ["in cell 1 the two interfaces together are rich in the semiconductor's anions, as the search could choose among a face's endings and add atoms; a real contact with fewer to draw on could have another barrier", "the search could add or remove atoms at the chemical potentials given, as if from a reservoir, and the interface energy includes what that gained; had the two crystals been their only source, with pure elements left over, the same cells would give 1.52 J/m², or less if those elements reacted in turn"]}, "run_times": ["structure search with the learned potential PET-MAD (217 atoms): 1,255 s on 16 vCPUs (AMD EPYC).", "r²SCAN relaxation in our DFT code (217 atoms): 307 s on 16 vCPUs (Intel Xeon).", "r²SCAN single point in our DFT code (217 atoms): 410 s on 60 vCPUs (AMD EPYC)."]}